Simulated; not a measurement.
{"formula": "TiCoPdZn", "space_group": "P4mm", "property": "Bader charges", "method": {"name": "r²SCAN, with Bader's analysis of the density", "program": "our DFT code", "known_error": "In our tests on over 100 crystals, our DFT code's and VASP's mean charges of an element differed by 0.01 e in the median, and by about 0.3 e at most, in perchlorates, where our DFT code's match a calculation with all the electrons."}, "notes": ["A Bader charge is not an oxidation state: in a salt it's usually smaller, and in an alloy it also counts how the atoms share the space.", "Our own script averages the atoms' charges, and gives any maximum of the density on a bond between two like atoms of a non-metal or metalloid to those atoms.", "Electrons between the atoms, as in an electride, count as an atom's unless the density has a maximum there.", "The remaining notes are on the crystal's structure and ground state.", "r²SCAN puts the magnetic metals Cr, Fe and Co too low in energy beside many of their compounds, so one that has been made can seem unstable, most of all where that element is among its competing phases.", "r²SCAN can give a metal moments that are too large, or that the real one lacks, and can choose the wrong order."], "structure": {"cell": {"a": 3.047, "c": 5.897}, "sites": [["Ti", "1a", 0, 0, 0], ["Co", "1b", 0.5, 0.5, 0.2288], ["Pd", "1b", 0.5, 0.5, 0.7284], ["Zn", "1a", 0, 0, 0.4656]], "relaxed_in": "r²SCAN", "starting_structure": "a calculated one from the Alexandria database"}, "values": {"mean_charges_e": {"Ti": 1.43, "Co": -0.69, "Pd": -0.92, "Zn": 0.18}, "mean_basin_volumes_Å3": {"Ti": 9.6, "Co": 14.6, "Pd": 18.3, "Zn": 12.2}}, "ground_state": {"method": "r²SCAN", "program": "our DFT code", "energy_above_hull_meV_per_atom": 65, "magnetic_order": "ferromagnetic"}, "run_times": {"this_property": ["Our DFT code, r²SCAN single point with Bader charges (4 atoms, 3,872 k-points, spin-polarised): 4.1 min on 4 vCPUs (Intel Xeon)."]}}